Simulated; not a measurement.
{"formula": "La2MgGeO6", "space_group": "R-3", "property": "point defect", "of": {"defect": "N on O's site"}, "method": {"name": "DD-RSH-CAM supercell at one k-point, with the atoms held where r²SCAN left them after a search in PBEsol, and corrected for its size", "program": "VASP 6.6.1, with our DFT code for the band gap and the permittivities, and pydefect 0.10.1 for the correction", "known_error": "Four deep acceptors' levels were 0.4 to 1.2 eV deeper than measured."}, "notes": ["Charges from +3 to −1 were calculated, in a supercell of 70 atoms whose images lie 9.5 Å apart. There, at one mean-value k-point, away from Γ, VASP relaxed 15 defect structures with PBEsol, and then, with r²SCAN, the best at each charge that the defect held. A relaxation stops, often at its first step in the second functional, once it is predicted to gain under 4 meV more in the first or 8 meV in the second, and that gain is counted. One that runs out of steps may have up to 50 meV left. The size correction (after Kumagai and Oba) uses a static permittivity of 22 to 33 by axis.", "Only the nearest neighbours are listed, so longer bonds may be left out.", "In our tests on nine oxides of Zn, Cd or main-group metals, DD-RSH-CAM's gap was always wider than the measured one, by 0.7 eV on average. So this gap may be too wide, and levels may lie nearer one edge or both than is given.", "The remaining notes are on the crystal's structure and ground state.", "The gap in r²SCAN is typically 20 to 30% too narrow, by our tests."], "caution": "Some of these results are doubtful; see the notes after them.", "structure": {"cell": {"a": 5.521, "c": 13.334}, "sites": [["La", "6c", 0, 0, 0.2506], ["Mg", "3a", 0, 0, 0], ["Ge", "3b", 0, 0, 0.5], ["O", "18f", 0.0148, 0.4494, 0.2477]], "relaxed_in": "r²SCAN", "starting_structure": "a measured one from the Crystallography Open Database"}, "values": {"host_band_gap_eV": 7.09, "stable_charges": null, "transition_levels": [{"charges": "+3/+2", "above_valence_band_eV": 2.26, "below_conduction_band_eV": 4.83}, {"charges": "+2/0", "above_valence_band_eV": null, "below_conduction_band_eV": null}, {"charges": "0/-1", "above_valence_band_eV": 2.92, "below_conduction_band_eV": 4.18}]}, "ground_state": {"method": "r²SCAN", "program": "our DFT code", "energy_above_hull_meV_per_atom": 0, "magnetic_order": "none"}, "notes_on_the_results": {"notes": ["VASP then ran DD-RSH-CAM on five of the defect's structures and on the perfect cell, with the atoms held. Those are the states that were stable in r²SCAN or might become so, and the hybrid hasn't tested any other charge. The valence-band top is the perfect cell's highest level, moved by r²SCAN's step from its k-point to the true top, and the gap of 7.1 eV is DD-RSH-CAM's by our DFT code. DD-RSH-CAM's share of exact exchange falls from 100% at short range to 23% at long range, which is the inverse of the crystal's electronic permittivity, and is half way between at 0.3 Å.", "The study in r²SCAN has these doubts. The closed shell at a charge of +1 came out unstable beside a stable open one, from whose structure it wasn't started. So a lower form or spin of it may have been missed, and its energy and levels aren't settled. The hybrid ran only on its structures, so a level beside a charge of +1 isn't settled here either.", "As the Fermi level rises through the gap, the defect's charge seems to go from +3 to +2, then 0, then −1. (+3/+2) lies 2.26 eV above the valence-band top and 4.83 eV below the conduction-band bottom. (+2/0) isn't settled, and came out 2.29 eV above the valence-band top and 4.81 eV below the conduction-band bottom. It takes more than one electron at once (negative U), and there the charge +1 lies 0.15 eV higher. (0/−1) lies 2.92 eV above the valence-band top and 4.18 eV below the conduction-band bottom.", "Counting from the valence-band top, the study from r²SCAN's energies, in HSE06's gap of 6.0 eV, has (+3/+2) at 1.22 eV; (+2/0) at 1.35 eV; (0/−1) at 2.05 eV. That puts (+3/+2) 4.77 eV, (+2/0) 4.65 eV and (0/−1) 3.94 eV below HSE06's conduction-band bottom. Not all of that study's levels are settled.", "At a charge of −1, it has 1 Ge at 1.86 Å, 1 Mg at 2.05 Å and 3 La at 2.42 to 2.70 Å, where O had 1 Ge at 1.89 Å, 1 Mg at 2.04 Å and 3 La at 2.44 to 2.78 Å. At a charge of 0, with one unpaired electron and 74% of the atoms' spin on one N, it has 1 Ge at 1.91 Å, 1 Mg at 2.09 Å and 3 La at 2.49 to 2.77 Å, where O had 1 Ge at 1.89 Å, 1 Mg at 2.04 Å and 3 La at 2.44 to 2.78 Å. At a charge of +2, with one unpaired electron and 63% of the atoms' spin on one N, it has 1 O at 1.38 Å, 1 Ge at 1.87 Å and 2 La at 2.44 to 2.62 Å, where O had 1 Ge at 1.89 Å, 1 Mg at 2.04 Å and 3 La at 2.44 to 2.78 Å (of which 1 La is now 3.66 Å away and 1 Mg is now 3.05 Å away), and lies 1.1 Å off the site. At a charge of +3, it has 2 O at 1.44 to 1.47 Å, 1 Ge at 1.83 Å and 1 La at 2.52 Å, where O had 1 Ge at 1.89 Å, 1 Mg at 2.04 Å and 3 La at 2.44 to 2.78 Å (of which 2 La are now 2.88 to 4.00 Å away and 1 Mg is now 3.32 Å away), and lies 1.4 Å off the site.", "At a charge of +3, DD-RSH-CAM leaves a force of 1.0 eV/Å, net of any in the perfect cell, on an atom, so that state might gain up to some tenths of an eV by relaxing.", "Much of the conduction-band bottom lies on La, whose 4f levels r²SCAN misplaces, so the defect's levels are less sure than usual.", "The remaining notes are on the crystal's structure and ground state.", "The crystal's relaxation began in space group R3 with 10 atoms in the primitive cell, and ended within 0.03 Å of the higher symmetry of space group R-3."]}, "run_times": {"this_property": ["Our DFT code, r²SCAN DFPT permittivity and Born charges with their ground state (10 atoms, 80 k-points, further k-points of its own for the field's response): 9 s on 16 vCPUs (AMD EPYC).", "Our DFT code, RPA@r²SCAN dielectric matrix at one q-point with its ground state (10 atoms, 4 k-points, 1,053 empty bands, 150 eV screening cutoff): 8 s on 16 vCPUs (AMD EPYC).", "Our DFT code, DD-RSH-CAM single point (10 atoms, 50 k-points): 26 s on 16 vCPUs (AMD EPYC).", "Our DFT code, DD-RSH-CAM's screened stand-in single point with band energies (10 atoms, 50 k-points, bands at 3 k-points): 40 s on 16 vCPUs (AMD EPYC).", "Our DFT code, r²SCAN single point, 2 runs (10 atoms): 4 s (80 k-points) and 6 s (7×7×7 k-mesh) on 4 vCPUs (AMD EPYC).", "Our DFT code, HSE06 single point with band energies (10 atoms, 50 k-points, bands at 3 k-points): 28 s on 16 vCPUs (AMD EPYC).", "Our DFT code, r²SCAN single point with band energies (10 atoms, 162 k-points, bands at 4 k-points): 7 s on 4 vCPUs (AMD EPYC).", "Our DFT code, r²SCAN DFPT Γ-point phonons, permittivity and Born charges with their ground state (10 atoms, 80 k-points, further k-points of its own for the field's response): 17 s on 16 vCPUs (AMD EPYC).", "pydefect, finite-size charge corrections, 20 runs: 2 to 3 s each on 4 vCPUs (AMD EPYC), summing to 45 s.", "Its runs, timed or not, include those on the perfect crystal, and the semilocal search for the defect's structures."]}}